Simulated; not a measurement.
{"formula": "Ca2Fe2O7", "space_group": "Fd-3m", "property": "magnetocrystalline anisotropy and orbital moments", "method": {"name": "r²SCAN with spin–orbit coupling, by second variation with a local stand-in for r²SCAN's exchange–correlation kernel in the spins' response", "program": "dft", "known_error": "On 20 ferromagnetic metals in our tests, given their measured structures and orders, it had the measured easy direction for 15 and the anisotropy constant within a factor of two for 10, but another order can reverse its sign."}, "notes": ["The finest k-mesh has 216 points, with 138 empty bands and a smearing of 0.1 eV.", "By its cubic symmetry the crystal has no anisotropy of second order.", "An element's sites are numbered as they come in the structure.", "The remaining notes are on the crystal's structure and ground state.", "r²SCAN+U can choose the wrong magnetic order, or give one to a crystal that really has none."], "caution": "The crystal's structure or ground state is in some doubt; see the notes after the results.", "values": {"anisotropy_constant_MJ_per_m3": null}, "structure": {"origin_choice": 2, "cell": {"a": 9.927}, "sites": [["Ca", "16c", 0, 0, 0], ["Fe", "16d", 0.5, 0.5, 0.5], ["O", "8a", 0.125, 0.125, 0.125], ["O", "48f", 0.4306, 0.125, 0.125]], "relaxed_in": "r²SCAN+U (U = 2.5 eV on Fe)", "starting_structure": "a guess, made by putting other elements into another crystal's structure, and relaxing or resizing it with learned potentials"}, "ground_state": {"method": "r²SCAN+U", "program": "dft", "energy_above_hull_meV_per_atom": 145, "magnetic_order": "ferromagnetic"}, "notes_on_the_results": {"notes": ["None of the figures below is given as a value, since it is an oxide or a halide that comes out as a metal, which is often false and then spoils the anisotropy.", "Spin–orbit coupling is added to the collinear state by second variation. In r²SCAN the spin moments within atomic spheres are Fe 2.52, O1 −0.18, O2 0.10 μB. This calculation leaves out the U, so its moments and gap differ from the ground state's. The net spin moment gives μ₀M = 0.57 T.", "Orbital moments within atomic spheres, in second variation, with the spins along a, and positive where parallel to the atom's spin: Fe 0.007; O1 0.003; O2 0.003 μB.", "The remaining notes are on the crystal's structure and ground state.", "Another structure of this formula, one built by analogy with a form of Ca₂Os₂O₇, in space group Imma, lies 10 meV per atom below the crystal.", "The crystal comes out as a metal with its U, which suits insulators: a U favours moments, and an order of charges or orbitals that would open a gap can be missed."]}, "run_times": {"this_property": ["r²SCAN single point with force-theorem magnetic anisotropy (22 atoms, 6×6×6 k-mesh, spin-polarised): 32 s on 16 vCPUs (AMD EPYC)."]}}